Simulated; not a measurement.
{"formula": "Zr6InGa", "space_group": "P4/mmm", "property": "plasma frequency and Fermi velocity", "method": {"name": "r²SCAN", "program": "The DFT code and BoltzTraP2 26.3.1", "known_error": "In our tests on 28 metals, its plasma frequencies missed the measured ones by 13% in the median and were mostly too high, most of all in the magnets Fe and FeSn, at 1.7 and 2.6 times the measured."}, "notes": ["BoltzTraP2 interpolated the bands from 288 irreducible k-points. The sums over the Fermi surface are at 300 K, without spin–orbit coupling. The plasma frequency is Drude's, unscreened. All electrons are taken to have one mean free path λ, which isn't calculated. Correlations that make electrons heavier are left out."], "values": {"plasma_frequency_eV": 3.37, "rms_fermi_velocity_1e5_m_per_s": 3.74, "resistivity_times_mean_free_path_1e-16_ohm_m2": 16.8, "lowest_plasma_frequency_eV": 3.27, "highest_plasma_frequency_eV": 3.41, "resistivity_times_mean_free_path_along_best_axis_1e-16_ohm_m2": 16.4, "resistivity_times_mean_free_path_along_worst_axis_1e-16_ohm_m2": 17.6}, "structure": {"cell": {"a": 4.407, "c": 8.808}, "sites": [["Zr", "1a", 0, 0, 0], ["Zr", "1b", 0, 0, 0.5], ["Zr", "4i", 0, 0.5, 0.258], ["In", "1c", 0.5, 0.5, 0], ["Ga", "1d", 0.5, 0.5, 0.5]], "relaxed_in": "r²SCAN", "starting_structure": "a calculated one from the Alexandria database"}, "ground_state": {"method": "r²SCAN", "program": "dft", "energy_above_hull_meV_per_atom": 25, "magnetic_order": "none"}, "notes_on_the_results": {"notes": ["The plasma frequency is 3.41 eV in the ab plane and 3.27 along c, with a root mean square of 3.37. On their own k-mesh, these sums have 0.66 states per eV and atom at the Fermi level.", "The resistivity times λ is 16.4 × 10⁻¹⁶ Ω m² in the ab plane and 17.6 along c, with a harmonic mean of 16.8."]}, "run_times": {"this_property": ["r²SCAN single point with band energies, 2 runs (8 atoms, 294 k-points): 10 s (bands at 56 k-points) and 17 s (bands at 126 k-points) on 4 vCPUs (AMD EPYC).", "r²SCAN single point with band energies, 3 runs (8 atoms, 294 k-points): from 12 s to 16 s (both of those: bands at 320 k-points) on 16 vCPUs (AMD EPYC), summing to 41 s.", "BoltzTraP2, band interpolation and Boltzmann transport, 3 runs (8 atoms, 8 bands): from 4 s (56 irreducible k-points) to 6 s (288 irreducible k-points) on 4 vCPUs (AMD EPYC), summing to 15 s.", "Together these used 14 vCPU-minutes."]}}